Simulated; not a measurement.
{"formula": "Na2SrBiH", "space_group": "P4/mmm", "property": "relaxed structure and formation energy", "method": {"name": "r²SCAN+rVV10", "program": "our DFT code"}, "notes": ["A learned potential took the relaxation's first steps, and DFT finished it. No distortion of lower symmetry was looked for, except any that an order of spins or orbitals brings, so the crystal may be unstable against one.", "The hull is built from a list of measured and predicted phases of these elements, in the same method. Most of those were relaxed by a learned potential and then loosely by DFT, which in a few left the potential's cell as it was.", "Without spin–orbit coupling, which lowers free atoms of Tl, Pb, Bi and Po, the cohesive energy is too high.", "The formation energy leaves out zero-point energy, which matters with so much hydrogen.", "The formation energy is relative to bcc Na, fcc Sr (ferromagnetic in r²SCAN+rVV10, unlike the real metal; the moments lower that metal by about 8 meV per Sr atom), rhombohedral Bi and H₂ molecules.", "Our list of phases has no other structure of this formula, so none was compared.", "Without spin–orbit coupling, the gap in r²SCAN+rVV10 of a compound of Pb, Bi or Po can be far wider than the real one, as it is in PbTe and Bi₂Te₃.", "With spin–orbit coupling a gap in r²SCAN+rVV10 is usually too narrow, so it needn't be nearer the real one than the gap without."], "caution": "Some of these results are doubtful; see the notes after them.", "values": {"formation_energy_eV_per_atom": -0.655, "energy_above_hull_meV_per_atom": 24, "cohesive_energy_eV_per_atom": 2.47, "band_gap_eV": 0.53, "gap_is_direct": false, "least_direct_gap_eV": 1.55, "density_g_per_cm3": 4.68, "volume_Å3_per_atom": 24.4, "magnetic_order": "none", "formation_energy_with_spin_orbit_eV_per_atom": -0.641, "band_gap_with_spin_orbit_eV": 0.0, "states_at_fermi_level_with_spin_orbit_per_eV_per_atom": null, "dimensions_of_bonding": 3, "is_polar": false, "nearest_neighbours_Å": {"Na–H": 2.42, "Sr–H": 2.6, "Sr–Bi": 3.43}, "neighbours": {"Na": "2 H at 2.42 Å (180° apart), 4 Na at 3.43 Å, 4 Sr at 3.55 Å and 4 Bi at 3.55 Å", "Sr": "2 H at 2.60 Å (180° apart) and 4 Bi at 3.43 Å", "Bi": "4 Sr at 3.43 Å and 8 Na at 3.55 Å [cuboctahedron]", "H": "4 Na at 2.42 Å and 2 Sr at 2.60 Å [HNa₄Sr₂ octahedron]"}, "lowest_mixture_of_other_formulas": [{"formula": "Na3Bi", "space_group": "P6_3/mmc", "share_of_atoms": 0.4, "formation_energy_eV_per_atom": -0.495, "structure_is_from": "the Materials Project"}, {"formula": "SrH2", "space_group": "Pnma", "share_of_atoms": 0.3, "formation_energy_eV_per_atom": -0.687, "structure_is_from": "the Materials Project"}, {"formula": "NaSrBi", "space_group": "P-62m", "share_of_atoms": 0.3, "formation_energy_eV_per_atom": -0.919, "structure_is_by_analogy": true}], "energy_above_that_mixture_meV_per_atom": 24}, "structure": {"cell": {"a": 4.847, "c": 5.194}, "sites": [["Na", "2e", 0, 0.5, 0.5], ["Sr", "1a", 0, 0, 0], ["Bi", "1c", 0.5, 0.5, 0], ["H", "1b", 0, 0, 0.5]], "relaxed_in": "r²SCAN+rVV10", "before_relaxation": {"source": "a calculated one from the Alexandria database", "space_group": "P4/mmm", "cell": {"a": 4.899, "c": 5.262}, "sites": [["Na", "2e", 0, 0.5, 0.5], ["Sr", "1a", 0, 0, 0], ["Bi", "1c", 0.5, 0.5, 0], ["H", "1b", 0, 0, 0.5]]}}, "notes_on_the_results": {"notes": ["The values with spin–orbit coupling rest on a further run, with no atom moved. All the others leave it out. In our tests on six compounds, our DFT code and VASP differed by 0.01 eV per atom on average in the coupling's effect on the formation energy. Its states at the Fermi level have no value with spin–orbit coupling, since the mesh of k-points doesn't resolve so few.", "With a gap as narrow as this crystal's, r²SCAN+rVV10 can put the wrong valley lowest, as it does in Ge.", "No moments survive from a start with parallel spins.", "The band gap is indirect, from Z to A. The least direct gap lies at Γ.", "With spin–orbit coupling it has no gap, as the valence and conduction bands overlap by at least 0.04 eV."], "on_the_method": {"known_error": "On compounds with a large volume per atom in our tests, it missed measured formation enthalpies by 0.06 eV per atom and volumes by 1.7% on average. Its competing phases and elements may have used any of our builds. Put on one zero, their energies agreed within 0.13 meV per atom in nine of ten, but about one magnetic run in fifty ended in another state."}}, "run_times": {"relaxation_and_ground_state": ["The learned potential PET-MAD, first guess at the structure, which DFT may not use (5 atoms): 12 s on 4 vCPUs (Intel Xeon).", "Our DFT code, r²SCAN+rVV10 single point, 3 runs (5 atoms): from 5 s (5×5×5 k-mesh) to 12 s (320 k-points) on 4 vCPUs (Intel Xeon), summing to 24 s.", "Our DFT code, r²SCAN+rVV10 relaxation (5 atoms, 150 k-points, 4 steps): 16 s on 4 vCPUs (Intel Xeon).", "Our DFT code, r²SCAN+rVV10 single point with band energies, 2 runs (5 atoms, 192 k-points): 5 s (bands at 115 k-points) and 7 s (bands at 22 k-points) on 4 vCPUs.", "Our DFT code, r²SCAN+rVV10+SOC single point with band energies (5 atoms, 5×5×5 k-mesh, bands at 11 k-points): 9 s on 4 vCPUs (Intel Xeon).", "Our DFT code, r²SCAN+rVV10+SOC single point with density of states (5 atoms, 216 k-points, 1,728-point k-mesh for the density of states): 24 s on 16 vCPUs (Intel Xeon).", "Together these used 11 vCPU-minutes."]}}